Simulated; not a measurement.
{"formula": "CsKCaI4", "space_group": "I4mm", "property": "spin–orbit splittings at the band edges", "method": {"name": "r²SCAN with spin–orbit coupling", "program": "dft", "known_error": "In our tests on 11 semiconductors with no atom heavier than tellurium, r²SCAN's split-off energies were typically 5% under the measured ones (in Carrier and Wei, arXiv:cond-mat/0403409), while its gaps are usually too narrow, and its spin splittings have had only one test against measurement (Sakano et al., arXiv:1205.3005)."}, "notes": ["The bands, and so the gap, were made self-consistent with spin–orbit coupling, with no atom moved.", "Coordinates of k are in the reciprocal axes of the conventional cell.", "The remaining notes are on the crystal's structure and ground state.", "The gap of a halide in r²SCAN+rVV10 is typically 25 to 35% too narrow, by our tests.", "With spin–orbit coupling a gap in r²SCAN+rVV10 is usually too narrow, so it needn't be nearer the real one than the gap without."], "values": {"r²SCAN_gap_without_the_coupling_eV": 4.03, "r²SCAN_gap_with_the_coupling_eV": 3.88, "valence_top_at": "near k = (0.53, 0.46, 0.01)", "conduction_bottom_at": "Γ", "valence_spin_splitting_meV": 8, "valence_spin_splitting_coefficient_α_eV_Å": 0.09, "conduction_spin_splitting_meV": 0, "conduction_spin_splitting_coefficient_α_eV_Å": "under 0.05"}, "structure": {"cell": {"a": 6.035, "c": 18.432}, "sites": [["Cs", "2a", 0, 0, 0], ["K", "2a", 0, 0, 0.275], ["Ca", "2a", 0, 0, 0.6349], ["I", "2a", 0, 0, 0.4664], ["I", "2a", 0, 0, 0.8023], ["I", "4b", 0, 0.5, 0.1423]], "relaxed_in": "r²SCAN+rVV10", "starting_structure": "a calculated one from the Alexandria database"}, "ground_state": {"method": "r²SCAN+rVV10", "program": "dft", "energy_above_hull_meV_per_atom": 71, "magnetic_order": "none"}, "notes_on_the_results": {"notes": ["Without the coupling, the valence edge at the zone-boundary point k = (0.5, 0.5, 0) has three levels within 366 meV. With it, the second pair of levels there lies 271 meV lower than the first, and the third 438 meV lower. The closest fit to one threefold level has a split-off energy of 189 meV. That doesn't count as a value, since levels so far apart may be unrelated, and fit by chance.", "Without the coupling, the conduction edge isn't a threefold level that lies clear of the other bands, so it gets no split-off energy.", "Spins at the valence edge: the band's two branches lie 7.8 meV apart. The edge lies 0.052 Å⁻¹ from the zone-boundary point k = (0.5, 0.5, 0), where time reversal makes them meet, and 1.9 meV higher than the band there. Near that point they part by 2αk, with a linear coefficient α of 0.09 eV Å across [0 0 1] and next to nothing along it. The spins circle round the point at right angles to k, in Rashba's pattern. Their component along any one axis makes up at most 54% of their squared length, with each direction of k weighted by its splitting squared. The points that are equivalent to it, or nearly, have other axes, and over them all the share is 50%. Rashba's pattern makes up 100% of the spins' squared length, with the same weights.", "Spins at the conduction edge: the band's two branches lie within 1 meV of each other. Near Γ they have no splitting that is linear in k, or one with a coefficient under 0.05 eV Å."]}, "run_times": {"this_property": ["r²SCAN single point, 2 runs (7 atoms): 8 s (32 k-points) and 27 s (147 k-points) on 4 vCPUs (Intel Xeon).", "r²SCAN single point with band energies, 2 runs (7 atoms, 32 k-points): 20 s (bands at 14 k-points) and 35 s (bands at 40 k-points) on 4 vCPUs (Intel Xeon).", "r²SCAN+SOC single point with band energies (7 atoms, 32 k-points, with a search for the band edges over many further k-points): 47 s on 16 vCPUs (Intel Xeon).", "Together these used 19 vCPU-minutes."]}}